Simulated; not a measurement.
{"formula": "Ti2NbMo3", "space_group": "Imma", "property": "optical response and colour of a metal", "method": {"name": "r²SCAN", "program": "dft", "known_error": "In our tests on 21 metals, its reflectance near 633 nm missed the measured one by 4 percentage points in the median, but by 19 to 28 in copper, TiN and AuAl₂, and in an earlier test by 38 in VN."}, "notes": ["The spectrum is that of independent particles, without local fields or spin–orbit coupling. The free electrons' damping isn't calculated, but taken as 0.1 eV. The transitions between bands are smeared by 0.1 eV, and their lifetimes, which would smooth peaks and dips, are left out.", "A reflectance is a flat surface's at normal incidence, and the colour is that of its mirror reflection in daylight. They and ε are means over polarisations. The film is free-standing and has that mean ε, and the sunlight is AM1.5G. The sphere is far smaller than the wavelength, and a value for a range is a mean over photon energy.", "The lowest plasmon is taken as the first energy at which ε₁ rises through zero with an ε₂ under 2, or under 5 if that zero is sharp. The strongest peak of energy loss can lie far higher. Over 8 eV ε₁ often grazes zero, so the plasmon can be many eV wide, and another zero could have counted. Its energy hasn't been tested against measurement."], "values": {"unscreened_plasma_energy_of_free_electrons_eV": 6.11, "least_unscreened_plasma_energy_over_polarisations_eV": 5.58, "polarisation_of_plasmon_and_onset": "along b", "lowest_plasmon_eV": 10.98, "interband_onset_eV": null, "reflectance_percent": {"450 nm": 55, "550 nm": 53, "633 nm": 55, "650 nm": 55}, "permittivity_at_633_nm": {"ε1": -2.1, "ε2": 18}, "interband_ε2": {"0.5 eV": 120, "0.75 eV": 49, "1 eV": 30, "1.25 eV": 28, "1.5 eV": 17, "2 eV": 18, "3 eV": 19, "5 eV": 15}, "plasmonic_quality_−ε1/ε2_at_633_nm": 0.11, "colour_CIELAB": {"L*": 78, "a*": 1, "b*": -1, "C*": 1}, "sunlight_absorbed_by_an_opaque_piece_percent": 31, "daylight_through_a_10_nm_film_percent": 22, "width_of_hyperbolic_range_eV": 0.0, "absorption_of_a_small_sphere_in_water_um2_per_um3": {"400 to 700 nm": 13, "700 to 1350 nm": 3.9}, "mean_interband_ε2_from_800_to_2500_nm": 41}, "structure": {"cell": {"a": 4.486, "b": 6.376, "c": 13.459}, "sites": [["Ti", "4e", 0, 0.25, 0.1671], ["Ti", "4e", 0, 0.25, 0.4964], ["Nb", "4e", 0, 0.25, 0.836], ["Mo", "4a", 0, 0, 0], ["Mo", "8h", 0, 0.0021, 0.6673]], "relaxed_in": "r²SCAN", "starting_structure": "a calculated one from the Alexandria database"}, "ground_state": {"method": "r²SCAN", "program": "dft", "energy_above_hull_meV_per_atom": 73, "magnetic_order": "none"}, "notes_on_the_results": {"notes": ["The free electrons' plasma energy is 6.11 eV (5.6 along a, 6.9 along b and 5.8 along c). The plasmon is given for light polarised along b, where the crystal conducts best. That polarisation's ε₁ first rises through zero at 2.15 eV, but with an ε₂ of 21 that is too damped to count as a plasmon. The lowest zero that is sharp, or has little loss, is the plasmon at 10.98 eV.", "Up to 8 eV, the mean ε₂ of the transitions between bands has a local peak of 26 at 3.8 eV. For light polarised along b, the ε₂ of the transitions between bands is already over 1 at 0.3 eV, the lowest energy that is looked at, so no onset is given. A clear window, in which it stays under 1 just above the plasmon, is looked for only where the plasmon lies under 5 eV.", "Between 0.5 and 5 eV, a small sphere of it in water absorbs with its most prominent peak at 3.20 eV, where its cross-section for each volume is 18 μm² per μm³ and ε is 1.4 + 18i for the polarisation that absorbs most. By 5 eV that cross-section has risen further, to 30. The sphere's plasmon needs ε₁ near −3.5 and a small ε₂.", "From 2.62 eV to 2.75 eV, ε₁ is negative for one polarisation and positive for another, and that is the widest of several such stretches. But to count as hyperbolic it has to be larger in size than ε₂ in both, and no such range is 0.05 eV wide. Within that stretch it comes nearest at 2.68 eV, where ε is −0.49 + 21i along a, 0.47 + 22i along b and 0.05 + 22i along c.", "The remaining notes are on the crystal's structure and ground state.", "The crystal's relaxation began in space group C2/c with 12 atoms in the primitive cell, and ended within 0.03 Å of the higher symmetry of space group Imma."]}, "run_times": {"this_property": ["r²SCAN single point with independent-particle optics (12 atoms, 320 k-points, 80-point k-mesh for the optics, 201 bands, k·p interpolation between the k-points): 80 s on 16 vCPUs (Intel Xeon)."]}}